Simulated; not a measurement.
{"formula": "K2NaPaTe4", "space_group": "P2/m", "property": "band gap", "method": {"name": "HSE06, without phonons or spin–orbit coupling, but for the values that name the coupling", "program": "dft", "known_error": "In our three tests on gaps that end in an empty f level, HSE06 without spin–orbit coupling lay 0 to 1.1 eV above the measured optical gap."}, "notes": ["HSE06's band edges were sought on its k-mesh, at points where the ground state's bands lie at or near their edges, and where its own levels pointed to a narrower gap. So a place that symmetry doesn't fix is usually taken from those bands, and is only rough.", "The change that spin–orbit coupling makes to the gap is from HSE06 made self-consistent with it.", "Coordinates of k are in the reciprocal axes of the conventional cell.", "The remaining notes are on the crystal's structure and ground state.", "Few compounds of Pa have been made, so a missing competing phase is likelier than usual."], "values": {"band_gap_eV": 1.66, "gap_type": "indirect", "valence_top_at": "near k = (0.29, 0, −0.38)", "conduction_bottom_at": "zone-boundary point k = (0.5, 0.5, 0)", "least_direct_gap_eV": 1.83, "least_direct_gap_at": "zone-boundary point k = (0.5, 0.5, 0)", "band_gap_with_spin_orbit_eV": 1.43, "least_direct_gap_with_spin_orbit_eV": 1.65}, "structure": {"cell": {"a": 7.843, "b": 4.575, "c": 8.37, "beta": 107.63}, "sites": [["K", "1a", 0, 0, 0], ["K", "1e", 0.5, 0.5, 0], ["Na", "1f", 0, 0.5, 0.5], ["Pa", "1g", 0.5, 0, 0.5], ["Te", "2m", 0.2618, 0, 0.7105], ["Te", "2n", 0.2784, 0.5, 0.2922]], "relaxed_in": "r²SCAN+rVV10", "starting_structure": "a calculated one from the Alexandria database"}, "ground_state": {"method": "r²SCAN+rVV10", "program": "dft", "energy_above_hull_meV_per_atom": 19, "band_gap_eV": 0.96, "band_gap_with_spin_orbit_eV": 0.69, "magnetic_order": "none"}, "run_times": {"this_property": ["HSE06 single point with band energies, 2 runs (8 atoms): 59 s (18 k-points, bands at 3 k-points) and 79 s (54 k-points, bands at 9 k-points) on 16 vCPUs.", "HSE06+SOC single point with band energies (8 atoms, 18 k-points, bands at 3 k-points): 2.4 min on 16 vCPUs (AMD EPYC).", "Together these used 75 vCPU-minutes."]}}